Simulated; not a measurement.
{"formula": "ZnSc2S4", "space_group": "Fd-3m", "property": "a U for most anions' p and metals' d shells, and the gap", "method": {"name": "ACBN0, starting from the crystal as relaxed in r²SCAN", "program": "Octopus 16.4; Quantum ESPRESSO 7.5", "run_in": "PBEsol+U by ACBN0", "as_run": ["Octopus calculated a U, less its J, for each shell below, from its own orbitals and occupations by ACBN0, self-consistently in PBEsol, without spin or spin–orbit coupling and with no atom moved."], "by_quantity": ["band gap: PBEsol with ACBN0's U's"], "in_general": "ACBN0 gives most anions' p shells and most metals' filled or filling d shells a U, from their Hartree–Fock energy, self-consistently in PBEsol without spin–orbit coupling. Its orbitals aren't orthogonalised, which can change gaps by 1 eV. A magnet starts from its ground state's order, and its orbitals' states aren't searched. On 67 crystals, four magnetic, our tests missed measured gaps by 0.5 eV on average, and by up to 2.4. Octopus calculates the U's and the bands, and Quantum ESPRESSO checks the gap with the same U's. Our own scripts read the gaps from them."}, "notes": ["Octopus calculated a U, less its J, for each shell below, from its own orbitals and occupations by ACBN0, self-consistently in PBEsol, without spin or spin–orbit coupling and with no atom moved.", "Hubbard U: Sc 3d 0.51, Zn 3d 8.90 and S 3p 5.01 eV. No other shell gets one. A state counts towards a U by its share on that shell, so the U is smaller, often by half, where the shell's band mixes with another.", "The band edges were sought on the k-mesh, and at the ground state's own edges and nearest valleys."], "values": {"band_gap_by_ACBN0_in_eV": 1.59, "mean_U_of_the_most_electronegative_anion's_p_shell_by_ACBN0_in_eV": 5.0}, "structure": {"origin_choice": 2, "cell": {"a": 10.491}, "sites": [["Zn", "8a", 0.125, 0.125, 0.125], ["Sc", "16d", 0.5, 0.5, 0.5], ["S", "32e", 0.2545, 0.2545, 0.2545]], "relaxed_in": "r²SCAN", "starting_structure": "a calculated one from the Materials Project"}, "notes_on_the_results": {"notes": ["Band gap: those U's give 1.59 eV (Quantum ESPRESSO, which checks it, gives 1.63 eV). It is direct. In plain PBEsol, on the same structure, the gap is 0.41 eV."]}, "run_times": {"this_calculation": ["Octopus, PBEsol ACBN0 self-consistent DFT+U ground state with a second run without U (14 atoms, 2×2×2 k-mesh, 44×44×44 real-space grid): 31 min on 16 vCPUs (Intel Xeon)."]}}